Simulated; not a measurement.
{"title": "CCl₄(g) → CCl₃* + Cl*, at two bonded surface atoms (bare In and bare Sb) on InSb(110)", "sort": "dissociative adsorption", "process": "epitaxy on InSb from the vapour, or its doping, pretreatment or contamination", "equation": "CCl₄(g) → CCl₃* + Cl*", "surface": "InSb(110): unreconstructed, and the face of cleavage rather than the usual one of growth. It is clean. The site is two bonded surface atoms (In and Sb), which are bare. In the equation, * marks a group on the surface.", "molecules": ["carbon tetrachloride"], "series": [{"series": "dissociative adsorption, as the crystal changes (reaction: CCl₄(g) → CCl₃* + Cl*; face: (110); cover of the other sites: none; site: two bonded surface atoms)", "what_changes": "the crystal", "here": "InSb, at two bonded surface atoms (bare In and bare Sb)"}, {"series": "dissociative adsorption, as the reaction changes (crystal: InSb; face: (110); cover of the other sites: none; at two bonded surface atoms (bare In and bare Sb))", "what_changes": "the reaction", "here": "CCl₄(g) → CCl₃* + Cl*"}], "method": {"slab": "The slab has 5 atomic layers, and was built at the bulk's r²SCAN+rVV10 lattice constants. Its lowest layer is held, as is the underside's ending of H. The top's reconstruction and cover were chosen, and weren't tested against others. For this record DFT relaxed all but the 24 held atoms of the slab's 72 (In₃₀Sb₃₀H₁₂), in a periodic cell of 13.83 by 13.04 Å at 90° (1.80 nm²) that is 30 Å high.", "dft": "Plane-wave PAW DFT in our DFT code, with a cutoff of 510 eV (around which the plane waves fade out), a 2×2 mesh of k-points shifted from Γ by 0.5 and 0.5 of a step, Gaussian smearing of 0.02 eV and a dipole correction. Each gas is one molecule in a box, at the same cutoff. Structures were converged on r²SCAN+rVV10's own forces, to 0.03 eV/Å unless a doubt says otherwise, by our optimiser, in which a learned potential only chooses the next point. Each energy is then a single point with a search for lower electronic states, magnetic ones included. The values in HSE06-D3(BJ), rev-vdW-DF2 and RPBE are such single points on r²SCAN+rVV10's structures, and not those methods' own minima or saddles. RPBE has no dispersion term, so can put a state that dispersion binds, as it does a large adsorbed molecule, far too high.", "search": "Paths were searched with the potential PET-MAD (PET-MAD-S 1.6, learned from r²SCAN without spin), with D3(BJ) added. From 2 choices of reacting atoms it relaxed 282 poses with the bonds half made, tried to climb from 0 of them to saddles, and drove the bonds from 30 other starts, and found 5 paths, repeats included. The choices were of these sorts: CCl₃ goes to the In atom and Cl to the Sb atom; CCl₃ goes to the Sb atom and Cl to the In atom. 2 of the lowest paths were then tried in DFT. The record gives one that runs downhill from the gas if there is one, and otherwise the lowest, preferring those without side reactions. Each saddle has a negative curvature in DFT, and was followed down on both sides. A lower path, or another reaction altogether, may exist. Any barrier between the gas and the path's start wasn't searched for in DFT.", "zero_point_terms": "They are harmonic, from the vibrations of 11 atoms at and around the reacting bonds, with all the others held. Each is for r²SCAN+rVV10's own states, and needn't suit a method whose value is between others.", "warnings": "The optimiser's points go through the program's interface for dynamics, which can warn of a trajectory's energy whenever the search jumps to an unrelated structure. A real change of electronic state at a given structure shows against its single point, and is then listed as a doubt."}, "known_errors": ["This sort of step missed our check against measurements. Against 3 measured activation energies of hydrides' and HCl's sticking on Si(001) and Ge(001), with zero-point terms added and the lowest of our mechanisms for each, r²SCAN+rVV10 was off by 0.33 eV on average (98% of their mean size), and too low in each. On the same structures the error was 0.26 eV (77%) in HSE06-D3(BJ), 0.21 eV (62%) in rev-vdW-DF2, 0.19 eV (57%) in RPBE. An apparent activation energy of sticking is only a rough measure of the saddle's energy from the gas.", "In 94 random steps of this kind, a second search with two to four times the tries found a path more than 0.1 eV lower, or one with no barrier, in 6, where barriers averaged 1.0 eV. Six slower ones hadn't ended, and neither search can find a mechanism that wasn't among its routes.", "On our structures, mostly of non-metals, VASP's single points repeated 133 of r²SCAN+rVV10's barriers to 0.008 eV on average (1% of their mean size), and 159 reaction energies to 0.012 eV (1%). A finer k-mesh moved such values by under 0.01 eV on average (under 1%), and by 0.17 eV at most.", "Energies are electronic ones, extrapolated to no smearing, with no zero-point, thermal or entropy terms and no spin–orbit coupling. They hold for this slab and coverage, and the slab's size wasn't varied for this case."], "reacting_bonds": {"site_and_mechanism": "CCl₃ goes to the Sb atom and Cl to the In atom", "bonds_to_form": ["C73–Sb4", "Cl74–In8"], "bonds_to_break": ["C73–Cl74"]}, "outcome": "Two saddles were found on the path.", "values": [{"quantity": "barrier", "definition": "The energy of saddle 1 less that of the path's start. It's the path's largest rise from a minimum to a later saddle.", "eV": {"r²SCAN+rVV10": 0.41, "HSE06-D3(BJ)": 0.74, "rev-vdW-DF2": 0.37, "RPBE": 0.37}, "agreement": "The slab's 3 methods with dispersion span 0.37 eV, or 90% of r²SCAN+rVV10's value.", "zero_point_term_to_add_eV": {"r²SCAN+rVV10": -0.03}}, {"quantity": "saddle's energy from the gas", "definition": "The energy of saddle 1 less that of the reactants apart. It's negative where the saddle lies below the gas's level.", "eV": {"r²SCAN+rVV10": -0.03, "HSE06-D3(BJ)": 0.17, "rev-vdW-DF2": 0.0, "RPBE": 0.61}, "agreement": "The slab's 3 methods with dispersion lie on both sides of zero, and span 0.20 eV.", "zero_point_term_to_add_eV": {"r²SCAN+rVV10": -0.02}}, {"quantity": "reverse barrier", "definition": "The energy of saddle 1 less that of the path's end. It's the largest such rise on the way back from the path's end.", "eV": {"r²SCAN+rVV10": 1.92, "HSE06-D3(BJ)": 2.31, "rev-vdW-DF2": 1.76, "RPBE": 1.53}, "agreement": "The slab's 3 methods with dispersion span 0.55 eV, or 29% of r²SCAN+rVV10's value.", "zero_point_term_to_add_eV": {"r²SCAN+rVV10": -0.02}}, {"quantity": "largest rise", "definition": "Each method's own largest rise from one state to a later one, between the reactants and the products, among the states that it calculated. In r²SCAN+rVV10 it's from the path's start to saddle 1.", "eV": {"r²SCAN+rVV10": 0.41, "HSE06-D3(BJ)": 0.74, "rev-vdW-DF2": 0.38, "RPBE": 0.61}, "agreement": "The slab's 3 methods with dispersion span 0.36 eV, or 88% of r²SCAN+rVV10's value.", "zero_point_term_to_add_eV": {"r²SCAN+rVV10": -0.03}}, {"quantity": "adsorption energy", "definition": "The energy of the path's start less that of the reactants apart. It's negative where the gas binds, before it reacts. Only places near the reacting sites were searched.", "eV": {"r²SCAN+rVV10": -0.44, "HSE06-D3(BJ)": -0.56, "rev-vdW-DF2": -0.37, "RPBE": 0.24}, "agreement": "The slab's 3 methods with dispersion agree on the sign, and span 0.19 eV, or 43% of r²SCAN+rVV10's value. RPBE, without dispersion, has the opposite sign to r²SCAN+rVV10.", "zero_point_term_to_add_eV": {"r²SCAN+rVV10": 0.01}}, {"quantity": "reaction energy", "definition": "The energy of the path's end less that of the reactants apart. It's negative where the step releases energy. The product is the minimum in which this path ends, and may not be the lowest.", "eV": {"r²SCAN+rVV10": -1.95, "HSE06-D3(BJ)": -2.14, "rev-vdW-DF2": -1.76, "RPBE": -0.93}, "agreement": "The slab's 3 methods with dispersion agree on the sign, and span 0.38 eV, or 19% of r²SCAN+rVV10's value. RPBE, without dispersion, has the same sign as r²SCAN+rVV10.", "zero_point_term_to_add_eV": {"r²SCAN+rVV10": -0.01}}], "rate_constants": {"about": "log₁₀ of rates in s⁻¹ over one saddle at one site, by harmonic transition-state theory. Each takes its method's energies, and r²SCAN+rVV10's quantum vibrations of the atoms that the zero-point terms cover, with those under 50 cm⁻¹ raised to that. The spread is that of the methods with dispersion. It isn't the whole error, since tunnelling, other paths, anharmonic motion and the other atoms' entropy are left out. None is given where a barrier is too low for the theory, or from a molecule that the method binds by under 3kT. They haven't been checked against measurements, and aren't rates of growth or etching.", "tables": [{"of": "From the gas over saddle 1. It's for a free site and an ideal gas at 1 Torr, and holds while adsorbed molecules mostly desorb again. None is given where they would mostly fill the site.", "rates": [{"celsius": 300, "log10_per_second": {"r²SCAN+rVV10": 2.3, "HSE06-D3(BJ)": 0.5, "rev-vdW-DF2": 2.0, "RPBE": -3.3}, "spread_in_decades": 1.8}, {"celsius": 400, "log10_per_second": {"r²SCAN+rVV10": 2.4, "HSE06-D3(BJ)": 0.9, "rev-vdW-DF2": 2.2, "RPBE": -2.3}, "spread_in_decades": 1.5}, {"celsius": 500, "log10_per_second": {"r²SCAN+rVV10": 2.5, "HSE06-D3(BJ)": 1.2, "rev-vdW-DF2": 2.3, "RPBE": -1.6}, "spread_in_decades": 1.3}]}, {"of": "From the path's start over saddle 1. The molecule can desorb instead, so this doesn't rank gases by how readily they react.", "rates": [{"celsius": 300, "log10_per_second": {"r²SCAN+rVV10": 9.5, "HSE06-D3(BJ)": 6.6, "rev-vdW-DF2": 9.9, "RPBE": null}, "spread_in_decades": 3.3}, {"celsius": 400, "log10_per_second": {"r²SCAN+rVV10": 10.0, "HSE06-D3(BJ)": 7.6, "rev-vdW-DF2": 10.4, "RPBE": null}, "spread_in_decades": 2.8}, {"celsius": 500, "log10_per_second": {"r²SCAN+rVV10": 10.4, "HSE06-D3(BJ)": 8.3, "rev-vdW-DF2": 10.7, "RPBE": null}, "spread_in_decades": 2.4}]}, {"of": "Backwards from the path's end over saddle 1.", "rates": [{"celsius": 300, "log10_per_second": {"r²SCAN+rVV10": -4.0, "HSE06-D3(BJ)": -7.4, "rev-vdW-DF2": -2.6, "RPBE": -0.6}, "spread_in_decades": 4.8}, {"celsius": 400, "log10_per_second": {"r²SCAN+rVV10": -1.5, "HSE06-D3(BJ)": -4.4, "rev-vdW-DF2": -0.3, "RPBE": 1.4}, "spread_in_decades": 4.1}, {"celsius": 500, "log10_per_second": {"r²SCAN+rVV10": 0.4, "HSE06-D3(BJ)": -2.1, "rev-vdW-DF2": 1.4, "RPBE": 2.9}, "spread_in_decades": 3.5}]}]}, "notes": ["Where two minima follow each other on the path, the saddle between them wasn't located. They can differ in conformation or in bonding.", "HSE06-D3(BJ)'s values are less sure, since the program warned of saddle 2 (gap may close)."], "states": {"about": "All of these are r²SCAN+rVV10's, unless a key names another method. An atom's number is its place in the cell, and a bonded neighbour is any atom within about 1.3 times the sum of the covalent radii, which at a saddle can be a mere contact. Energies count from the surface before the step, with any arriving gas far away. An imaginary wavenumber is from DFT's curvature along a direction that the optimiser's model gave, so its size is a lower limit. Atoms' moments are Hirshfeld's. A slab's gap and edges are those of the whole thin slab at its k-points, surface states and underside included, so they aren't the material's own. Those points omit Γ, so they can overstate even the slab's gap, and serve only to compare states. Where a molecule has no bound empty level, its LUMO is a state of its box. The dipole is the whole cell's, and is positive where its positive end is on top.", "in_order": [{"state": "the surface before the step", "is": "a minimum", "bonded_neighbours_Å": {"Sb4": "In7 2.81, In8 2.81, In16 2.84", "In8": "Sb20 2.80, Sb5 2.81, Sb4 2.81"}, "bader_charges_e": {"Sb4": -0.42, "In8": 0.47}, "gap_eV": {"r²SCAN+rVV10": 1.45, "HSE06-D3(BJ)": 1.76}, "band_edges_from_the_vacuum_eV": {"r²SCAN+rVV10": {"highest_filled": -5.04, "lowest_empty": -3.59}, "HSE06-D3(BJ)": {"highest_filled": -5.16, "lowest_empty": -3.4}}, "dipole_e_Å": 0.25}, {"state": "the arriving gas", "is": "a molecule of CCl₄", "lengths_Å": {"C73–Cl74": 1.77}, "bonded_neighbours_Å": {"C73": "Cl74 1.77, Cl76 1.77, Cl77 1.77, Cl75 1.77", "Cl74": "C73 1.77"}, "bader_charges_e": {"C73": 0.54, "Cl74": -0.13}, "homo_lumo_gap_eV": {"r²SCAN+rVV10": 5.31, "HSE06-D3(BJ)": 6.55}}, {"state": "the path's start", "is": "a minimum", "energy_eV": -0.44, "lengths_Å": {"C73–Sb4": 4.5, "Cl74–In8": 3.11, "C73–Cl74": 1.8}, "bonded_neighbours_Å": {"Sb4": "In7 2.81, In8 2.82, In16 2.84", "In8": "Sb20 2.80, Sb4 2.82, Sb5 2.82", "C73": "Cl77 1.76, Cl75 1.76, Cl76 1.76, Cl74 1.80", "Cl74": "C73 1.80"}, "bader_charges_e": {"Sb4": -0.4, "In8": 0.52, "C73": 0.53, "Cl74": -0.19, "sum over the atoms from the gas": -0.05}, "gap_eV": {"r²SCAN+rVV10": 1.45, "HSE06-D3(BJ)": 1.76}, "dipole_e_Å": 0.45}, {"state": "saddle 1", "is": "a saddle", "energy_eV": -0.03, "lengths_Å": {"C73–Sb4": 4.4, "Cl74–In8": 2.56, "C73–Cl74": 2.38}, "angles_deg": {"Cl74–C73–Sb4": 73, "C73–Cl74–In8": 107}, "imaginary_wavenumber_per_cm": 203, "bonded_neighbours_Å": {"Sb4": "In7 2.80, In16 2.82, In8 2.85", "In8": "Cl74 2.56, Sb5 2.83, Sb20 2.83, Sb4 2.85", "C73": "Cl77 1.71, Cl75 1.71, Cl76 1.71", "Cl74": "In8 2.56"}, "bader_charges_e": {"Sb4": -0.41, "In8": 0.66, "C73": 0.47, "Cl74": -0.49, "sum over the atoms from the gas": -0.33}, "moments_muB": {"cell": 0.0, "C73": 0.24}, "gap_eV": {"r²SCAN+rVV10": 0.11, "HSE06-D3(BJ)": 0.19}, "dipole_e_Å": 0.44}, {"state": "intermediate 1", "is": "a minimum", "energy_eV": -0.16, "lengths_Å": {"C73–Sb4": 4.42, "Cl74–In8": 2.44, "C73–Cl74": 3.13}}, {"state": "intermediate 2", "is": "a minimum", "energy_eV": -0.46, "lengths_Å": {"C73–Sb4": 4.64, "Cl74–In8": 2.4, "C73–Cl74": 5.83}, "bonded_neighbours_Å": {"Sb4": "In7 2.79, In8 2.80, In16 2.83", "In8": "Cl74 2.40, Sb4 2.80, Sb20 2.82, Sb5 2.91", "C73": "Cl77 1.70, Cl76 1.70, Cl75 1.73", "Cl74": "In8 2.40"}, "bader_charges_e": {"Sb4": -0.37, "In8": 0.79, "C73": 0.4, "Cl74": -0.66, "sum over the atoms from the gas": -0.69}, "moments_muB": {"cell": 0.0, "Sb5": 0.59, "C73": -0.54, "Cl77": -0.13, "Cl75": -0.12}, "gap_eV": {"r²SCAN+rVV10": 0.57, "HSE06-D3(BJ)": 0.86}, "dipole_e_Å": 0.11}, {"state": "saddle 2", "is": "a saddle", "energy_eV": -0.12, "lengths_Å": {"C73–Sb4": 3.72, "Cl74–In8": 2.42, "C73–Cl74": 4.44}, "angles_deg": {"Cl74–C73–Sb4": 62, "C73–Cl74–In8": 79}, "imaginary_wavenumber_per_cm": 280, "bonded_neighbours_Å": {"Sb4": "In7 2.78, In16 2.81, In8 2.85", "In8": "Cl74 2.42, Sb20 2.83, Sb4 2.85, Sb5 2.85", "C73": "Cl77 1.68, Cl76 1.69, Cl75 1.69", "Cl74": "In8 2.42"}, "bader_charges_e": {"Sb4": -0.4, "In8": 0.77, "C73": 0.4, "Cl74": -0.67, "sum over the atoms from the gas": -0.61}, "moments_muB": {"cell": -0.04, "C73": -0.5, "Cl75": -0.13, "Cl77": -0.13, "Cl76": -0.12}, "gap_eV": {"r²SCAN+rVV10": 0.04, "HSE06-D3(BJ)": 0.11}, "dipole_e_Å": 0.02}, {"state": "the path's end", "is": "a minimum", "energy_eV": -1.95, "lengths_Å": {"C73–Sb4": 2.24, "Cl74–In8": 2.4, "C73–Cl74": 4.92}, "bonded_neighbours_Å": {"Sb4": "C73 2.24, In7 2.85, In16 2.85, In8 2.94", "In8": "Cl74 2.40, Sb5 2.80, Sb20 2.82, Sb4 2.94", "C73": "Cl77 1.77, Cl76 1.79, Cl75 1.79, Sb4 2.24", "Cl74": "In8 2.40"}, "bader_charges_e": {"Sb4": 0.03, "In8": 0.8, "C73": 0.13, "Cl74": -0.65, "sum over the atoms from the gas": -1.16}, "gap_eV": {"r²SCAN+rVV10": 1.47, "HSE06-D3(BJ)": 1.8}, "dipole_e_Å": -0.08}]}, "structures": {"about": "Positions in Å of the reacting groups and the atoms that hold them, with the vacuum along +z. The slab is periodic in its plane, so two bonded atoms may be printed a cell apart. The minima and saddles are r²SCAN+rVV10's.", "the path's start": "Sb4 2.30 4.54 16.92; Sb5 6.91 4.54 16.93; In7 0.00 5.92 16.09; In8 4.60 5.96 16.16; In16 2.30 3.20 14.42; Sb20 4.61 8.06 14.30; C73 3.91 7.57 19.82; Cl74 4.74 8.17 18.34; Cl75 2.17 7.60 19.57; Cl76 4.46 5.92 20.14; Cl77 4.35 8.63 21.16", "saddle 1": "Sb4 2.33 4.61 16.91; Sb5 6.92 4.56 16.94; In7 0.00 5.93 16.11; In8 4.66 6.15 16.36; In16 2.32 3.24 14.44; Sb20 4.61 8.06 14.26; C73 3.88 7.20 20.11; Cl74 4.72 8.06 18.07; Cl75 2.18 7.27 19.90; Cl76 4.54 5.62 20.16; Cl77 4.52 8.30 21.25", "saddle 2": "Sb4 2.33 4.61 16.91; Sb5 6.89 4.63 16.91; In7 0.01 5.94 16.12; In8 4.60 6.29 16.53; In16 2.33 3.26 14.45; Sb20 4.61 8.02 14.30; C73 3.23 4.37 20.51; Cl74 4.60 7.96 18.29; Cl75 2.33 2.96 20.78; Cl76 4.85 4.25 20.05; Cl77 2.54 5.88 20.80", "the path's end": "Sb4 2.37 4.95 16.39; Sb5 6.95 4.51 17.00; In7 -0.25 6.02 16.11; In8 4.92 6.39 16.57; In16 2.32 3.07 14.24; Sb20 4.63 8.03 14.30; C73 2.27 3.58 18.15; Cl74 4.59 7.90 18.41; Cl75 0.80 2.55 18.10; Cl76 3.71 2.52 18.18; Cl77 2.24 4.55 19.64"}, "run_times": ["relaxations with the learned potential PET-MAD and D3(BJ) (72 atoms): 26 s on 8 vCPUs (AMD EPYC).", "search for the step's paths with the learned potential PET-MAD and D3(BJ), 2 runs (77 atoms): 3,468 to 4,623 s each on 16 vCPUs (AMD EPYC).", "r²SCAN+rVV10 relaxation in our DFT code, with the learned potential PET-MAD choosing the steps, 8 runs (72 to 77 atoms): 70 to 519 s each on 16 vCPUs (AMD EPYC, Intel Xeon).", "r²SCAN+rVV10 single point in our DFT code, with a search for lower electronic states, 13 runs (72 to 77 atoms): 123 to 1,556 s each on 16 vCPUs (AMD EPYC, AMD EPYC 9755, Intel Xeon).", "r²SCAN+rVV10 relaxation of a molecule in our DFT code, with the learned potential PET-MAD choosing the steps (5 atoms): 31 s on 8 vCPUs (Intel Xeon).", "r²SCAN+rVV10 single point of a molecule in our DFT code, with a search for lower electronic states (5 atoms): 38 s on 8 vCPUs (Intel Xeon).", "r²SCAN+rVV10 search for saddles and their ends in our DFT code, with the learned potential PET-MAD choosing the steps, 4 runs (77 atoms): 6,361 to 15,908 s each on 16 vCPUs (AMD EPYC, Intel Xeon).", "search for the lowest product with the learned potential PET-MAD and D3(BJ) (77 atoms): 148 s on 16 vCPUs (Intel Xeon).", "rev-vdW-DF2 single point of a molecule in our DFT code, with a search for lower electronic states (5 atoms): 46 s on 8 vCPUs (Intel Xeon).", "RPBE single point of a molecule in our DFT code, with a search for lower electronic states (5 atoms): 25 s on 8 vCPUs (Intel Xeon).", "HSE06-D3(BJ) single point of a molecule in our DFT code, with a search for lower electronic states (5 atoms): 46 s on 8 vCPUs (Intel Xeon).", "ωB97M-V single point of a molecule in our DFT code, with a search for lower electronic states (5 atoms): 132 s on 8 vCPUs (Intel Xeon).", "rev-vdW-DF2 single point in our DFT code, with a search for lower electronic states, 4 runs (72 to 77 atoms): 136 to 191 s each on 16 vCPUs (AMD EPYC, AMD EPYC 9755, Intel Xeon, Intel Xeon 6975P-C).", "RPBE single point in our DFT code, with a search for lower electronic states, 4 runs (72 to 77 atoms): 87 to 258 s each on 16 vCPUs (AMD EPYC, Intel Xeon, Intel Xeon 6975P-C).", "HSE06-D3(BJ) single point in our DFT code, with a search for lower electronic states, 4 runs (72 to 77 atoms): 28 to 42 s each on one H100.", "ωB97M-V single point in our DFT code, with a search for lower electronic states, 3 runs (72 to 77 atoms): 90 to 94 s each on one H100.", "r²SCAN+rVV10 force constants by finite differences in our DFT code, 6 runs (72 to 77 atoms): 826 to 4,689 s each on 16 vCPUs (AMD EPYC, Intel Xeon, Intel Xeon 6975P-C, Intel Xeon Platinum 8259CL, Intel Xeon Platinum 8488C).", "r²SCAN+rVV10 force constants by finite differences in our DFT code (5 atoms): 193 s on 8 vCPUs (Intel Xeon).", "r²SCAN+rVV10 search for saddles and their ends in our DFT code, with the learned potential PET-MAD choosing the steps (77 atoms): 12,442 s on 32 vCPUs (Intel Xeon).", "r²SCAN+rVV10 single point in our DFT code, with a search for lower electronic states, 6 runs (77 atoms): 135 to 577 s each on 32 vCPUs (AMD EPYC, AMD EPYC 9755, Intel Xeon).", "rev-vdW-DF2 single points on 5 structures in our DFT code, with a search for lower electronic states (77 atoms): 979 s on 32 vCPUs (AMD EPYC 9755).", "RPBE single points on 5 structures in our DFT code, with a search for lower electronic states (77 atoms): 557 s on 32 vCPUs (AMD EPYC).", "HSE06-D3(BJ) single points on 5 structures in our DFT code, with a search for lower electronic states (77 atoms): 165 s on one H100.", "r²SCAN+rVV10 force constants by finite differences in our DFT code, 3 runs (77 atoms): 2,875 to 7,537 s each on 32 vCPUs (AMD EPYC, Intel Xeon, Intel Xeon 6975P-C)."]}